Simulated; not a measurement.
{"series": "A molecule breaks one of a surface atom's bonds (the etchant: HF; the proton's relay: NH₃; the surface: α-cristobalite SiO₂(101) with 4.9 single silanols per nm²; the site: 1; the atom's end groups: F; the atom's bonds to the solid: 3; the kind of bond: one to the solid)", "what_changes": "the atom's replaced neighbours, and where an atom has unlike bonds the one that breaks", "about": "These values are gathered from the members' own records, and the series may have further members that aren't given here. A pair of members is compared in the methods that have both. The methods disagree on it if two put it in opposite orders, each by more than any stated margin, and it's otherwise too close to tell if one is within that margin. Signs are counted likewise. A percentage is null where the mean size is within the margin. Agreement between methods doesn't show that they're right.", "quantities": [{"quantity": "the barrier from the lowest earlier minimum on the surface to the saddle, in eV", "methods_and_checks": ["Plane-wave PAW DFT on slabs in VASP 6.6.1, with no zero-point terms. A learned potential proposed the structures, r²SCAN+rVV10 converged them, and any other method is a single point on those. Where 17 saddles from the same search were set against experiments, mostly for small molecules on silicon and metals, r²SCAN+rVV10's energy from the gas was off by 0.38 eV on average (70% of their mean size), and too low in 16. Against seven measured activation energies of eliminations from silanes, halodisilanes and germanes in the gas, r²SCAN+rVV10 with zero-point terms was off by 0.18 eV on average (8%), and missed our mark on the changes between like reactions (0.28 eV off, or about 100% of their mean size). On those molecules ωB97M-V (7%) and CCSD(T) (5%) met our marks. The highest step of one atom's removal didn't predict the measured activation energies of eight whole etches of Si and SiO₂, and missed our mark. Three of those, all by halogens or their atoms, had a stage for which no path to a stable product was found, and the other five were off by 0.8 eV on average (about 80%). These checks, and any counts of repeated searches, are from calculations in our DFT code, another code. The quickest 26 of 28 steps that were searched afresh in both codes had the same sort of outcome, though in one a search found only a part of the path. Their r²SCAN+rVV10 barriers and other energies differed by a mean 0.018 eV (under 2%), and by at most 0.05 eV but for two reaction energies (0.13 and 0.28 eV), whose searches probably found different products. The other 2 weren't compared. RPBE has no dispersion term, so can put a state that dispersion binds, as it does a large adsorbed molecule, far too high. The methods' agreement is therefore also counted without it. A value “on a cluster” is a hybrid's on the slab, corrected to the named method on a cluster that is cut from it, and so isn't independent of that hybrid's."], "members": [{"member": "1 CH₂, bond to *O (a back bond)", "note": "Its own record lists a doubt. In its adsorbed complex a proton is shared or has passed to a base.", "r²SCAN+rVV10": 1.37, "CCSD(T) on a cluster": 1.4, "HSE06-D3(BJ)": 1.45, "rev-vdW-DF2": 1.43, "RPBE": 1.47, "ωB97M-V on a cluster": 1.41}, {"member": "1 NH, bond to *O (a back bond)", "note": "Its own record lists a doubt. Its saddle is very loose, or another motion's. In its adsorbed complex a proton is shared or has passed to a base.", "r²SCAN+rVV10": 1.19, "CCSD(T) on a cluster": 1.11, "HSE06-D3(BJ)": 1.23, "rev-vdW-DF2": 1.28, "RPBE": 1.2, "ωB97M-V on a cluster": 1.13}, {"member": "1 S, bond to *S (a back bond)", "note": "In its adsorbed complex a proton is shared or has passed to a base.", "r²SCAN+rVV10": 1.12, "CCSD(T) on a cluster": 1.12, "HSE06-D3(BJ)": 1.17, "rev-vdW-DF2": 1.24, "RPBE": 1.36, "ωB97M-V on a cluster": 1.14}, {"member": "2 CH₂, bond to *O (a back bond)", "r²SCAN+rVV10": 1.63, "CCSD(T) on a cluster": 1.62, "HSE06-D3(BJ)": 1.67, "rev-vdW-DF2": 1.66, "RPBE": 2.06, "ωB97M-V on a cluster": 1.57}, {"member": "2 NH, bond to *O (a back bond)", "note": "Only a part of the step has a saddle. In its adsorbed complex a proton is shared or has passed to a base."}], "agreement": {"margin": 0.03, "all methods but CCSD(T) on a cluster and RPBE and ωB97M-V on a cluster": {"on_each_member's_sign": {"agree": 4, "disagree": 0}, "on_each_pair's_order": {"agree": 6, "disagree": 0}}, "all methods": {"on_each_member's_sign": {"agree": 4, "disagree": 0}, "on_each_pair's_order": {"agree": 5, "disagree": 1}}, "HSE06-D3(BJ) against r²SCAN+rVV10": {"on_each_member's_sign": {"agree": 4, "disagree": 0}, "on_each_pair's_order": {"agree": 6, "disagree": 0}, "mean_difference": 0.0525, "mean_absolute_difference_as_percent_of_the_mean_size": 4.0, "mean_absolute_difference_in_changes_between_members_as_percent_of_their_mean_size": 7.6}, "rev-vdW-DF2 against r²SCAN+rVV10": {"on_each_member's_sign": {"agree": 4, "disagree": 0}, "on_each_pair's_order": {"agree": 6, "disagree": 0}, "mean_difference": 0.075, "mean_absolute_difference_as_percent_of_the_mean_size": 5.6, "mean_absolute_difference_in_changes_between_members_as_percent_of_their_mean_size": 17.5}, "CCSD(T) on a cluster against r²SCAN+rVV10": {"on_each_member's_sign": {"agree": 4, "disagree": 0}, "on_each_pair's_order": {"agree": 5, "disagree": 0, "too_close_to_tell": 1}, "mean_difference": -0.015, "mean_absolute_difference_as_percent_of_the_mean_size": 2.3, "mean_absolute_difference_in_changes_between_members_as_percent_of_their_mean_size": 19.9}, "RPBE against r²SCAN+rVV10": {"on_each_member's_sign": {"agree": 4, "disagree": 0}, "on_each_pair's_order": {"agree": 5, "disagree": 1}, "mean_difference": 0.195, "mean_absolute_difference_as_percent_of_the_mean_size": 14.7, "mean_absolute_difference_in_changes_between_members_as_percent_of_their_mean_size": 81.9}, "ωB97M-V on a cluster against r²SCAN+rVV10": {"on_each_member's_sign": {"agree": 4, "disagree": 0}, "on_each_pair's_order": {"agree": 5, "disagree": 0, "too_close_to_tell": 1}, "mean_difference": -0.015, "mean_absolute_difference_as_percent_of_the_mean_size": 3.4, "mean_absolute_difference_in_changes_between_members_as_percent_of_their_mean_size": 22.2}}}, {"quantity": "the largest rise on the whole way from the reactants to the products, any desorption included, in eV", "methods_and_checks": ["Plane-wave PAW DFT on slabs in VASP 6.6.1, with no zero-point terms. A learned potential proposed the structures, r²SCAN+rVV10 converged them, and any other method is a single point on those. Where 17 saddles from the same search were set against experiments, mostly for small molecules on silicon and metals, r²SCAN+rVV10's energy from the gas was off by 0.38 eV on average (70% of their mean size), and too low in 16. Against seven measured activation energies of eliminations from silanes, halodisilanes and germanes in the gas, r²SCAN+rVV10 with zero-point terms was off by 0.18 eV on average (8%), and missed our mark on the changes between like reactions (0.28 eV off, or about 100% of their mean size). On those molecules ωB97M-V (7%) and CCSD(T) (5%) met our marks. The highest step of one atom's removal didn't predict the measured activation energies of eight whole etches of Si and SiO₂, and missed our mark. Three of those, all by halogens or their atoms, had a stage for which no path to a stable product was found, and the other five were off by 0.8 eV on average (about 80%). These checks, and any counts of repeated searches, are from calculations in our DFT code, another code. The quickest 26 of 28 steps that were searched afresh in both codes had the same sort of outcome, though in one a search found only a part of the path. Their r²SCAN+rVV10 barriers and other energies differed by a mean 0.018 eV (under 2%), and by at most 0.05 eV but for two reaction energies (0.13 and 0.28 eV), whose searches probably found different products. The other 2 weren't compared. RPBE has no dispersion term, so can put a state that dispersion binds, as it does a large adsorbed molecule, far too high. The methods' agreement is therefore also counted without it. A value “on a cluster” is a hybrid's on the slab, corrected to the named method on a cluster that is cut from it, and so isn't independent of that hybrid's."], "members": [{"member": "1 CH₂, bond to *O (a back bond)", "note": "Its own record lists a doubt. In its adsorbed complex a proton is shared or has passed to a base. It includes the relay's own desorption. In r²SCAN+rVV10 its surface after the step lies 0.56 eV above the lowest product found, so a better way to the gas may need up to that much less.", "r²SCAN+rVV10": 2.01, "CCSD(T) on a cluster": 1.92, "HSE06-D3(BJ)": 2.04, "rev-vdW-DF2": 2.05, "RPBE": 1.6, "ωB97M-V on a cluster": 1.97}, {"member": "1 NH, bond to *O (a back bond)", "note": "Its own record lists a doubt. In its adsorbed complex a proton is shared or has passed to a base. It includes the relay's own desorption. In r²SCAN+rVV10 its surface after the step lies 0.55 eV above the lowest product found, so a better way to the gas may need up to that much less.", "r²SCAN+rVV10": 1.74, "CCSD(T) on a cluster": 1.56, "HSE06-D3(BJ)": 1.74, "rev-vdW-DF2": 1.81, "RPBE": 1.38, "ωB97M-V on a cluster": 1.62}, {"member": "1 S, bond to *S (a back bond)", "note": "In its adsorbed complex a proton is shared or has passed to a base. It includes the relay's own desorption.", "r²SCAN+rVV10": 1.61, "CCSD(T) on a cluster": 1.33, "HSE06-D3(BJ)": 1.6, "rev-vdW-DF2": 1.74, "RPBE": 1.49, "ωB97M-V on a cluster": 1.43}, {"member": "2 CH₂, bond to *O (a back bond)", "r²SCAN+rVV10": 1.63, "CCSD(T) on a cluster": 1.62, "HSE06-D3(BJ)": 1.67, "rev-vdW-DF2": 1.66, "RPBE": 2.06, "ωB97M-V on a cluster": 1.57}, {"member": "2 NH, bond to *O (a back bond)", "note": "Its own record lists a doubt. Its path starts with one bond already parted, for which no saddle was located. In its adsorbed complex a proton is shared or has passed to a base. It includes the relay's own desorption. In r²SCAN+rVV10 its surface after the step lies 0.24 eV above the lowest product found, so a better way to the gas may need up to that much less.", "r²SCAN+rVV10": 1.81, "CCSD(T) on a cluster": 1.68, "HSE06-D3(BJ)": 1.81, "rev-vdW-DF2": 1.81, "RPBE": 1.35, "ωB97M-V on a cluster": 1.74}], "agreement": {"margin": 0.03, "all methods but CCSD(T) on a cluster and RPBE and ωB97M-V on a cluster": {"on_each_member's_sign": {"agree": 5, "disagree": 0}, "on_each_pair's_order": {"agree": 8, "disagree": 1, "too_close_to_tell": 1}}, "all methods": {"on_each_member's_sign": {"agree": 5, "disagree": 0}, "on_each_pair's_order": {"agree": 3, "disagree": 6, "too_close_to_tell": 1}}, "HSE06-D3(BJ) against r²SCAN+rVV10": {"on_each_member's_sign": {"agree": 5, "disagree": 0}, "on_each_pair's_order": {"agree": 9, "disagree": 0, "too_close_to_tell": 1}, "mean_difference": 0.012, "mean_absolute_difference_as_percent_of_the_mean_size": 0.9, "mean_absolute_difference_in_changes_between_members_as_percent_of_their_mean_size": 13.3}, "rev-vdW-DF2 against r²SCAN+rVV10": {"on_each_member's_sign": {"agree": 5, "disagree": 0}, "on_each_pair's_order": {"agree": 8, "disagree": 0, "too_close_to_tell": 2}, "mean_difference": 0.054, "mean_absolute_difference_as_percent_of_the_mean_size": 3.1, "mean_absolute_difference_in_changes_between_members_as_percent_of_their_mean_size": 30.6}, "CCSD(T) on a cluster against r²SCAN+rVV10": {"on_each_member's_sign": {"agree": 5, "disagree": 0}, "on_each_pair's_order": {"agree": 8, "disagree": 1, "too_close_to_tell": 1}, "mean_difference": -0.138, "mean_absolute_difference_as_percent_of_the_mean_size": 7.8, "mean_absolute_difference_in_changes_between_members_as_percent_of_their_mean_size": 64.3}, "RPBE against r²SCAN+rVV10": {"on_each_member's_sign": {"agree": 5, "disagree": 0}, "on_each_pair's_order": {"agree": 3, "disagree": 5, "too_close_to_tell": 2}, "mean_difference": -0.184, "mean_absolute_difference_as_percent_of_the_mean_size": 20.2, "mean_absolute_difference_in_changes_between_members_as_percent_of_their_mean_size": 211.2}, "ωB97M-V on a cluster against r²SCAN+rVV10": {"on_each_member's_sign": {"agree": 5, "disagree": 0}, "on_each_pair's_order": {"agree": 9, "disagree": 0, "too_close_to_tell": 1}, "mean_difference": -0.094, "mean_absolute_difference_as_percent_of_the_mean_size": 5.3, "mean_absolute_difference_in_changes_between_members_as_percent_of_their_mean_size": 34.7}}}, {"quantity": "the saddle's energy from the gas, in eV", "methods_and_checks": ["Plane-wave PAW DFT on slabs in VASP 6.6.1, with no zero-point terms. A learned potential proposed the structures, r²SCAN+rVV10 converged them, and any other method is a single point on those. Where 17 saddles from the same search were set against experiments, mostly for small molecules on silicon and metals, r²SCAN+rVV10's energy from the gas was off by 0.38 eV on average (70% of their mean size), and too low in 16. Against seven measured activation energies of eliminations from silanes, halodisilanes and germanes in the gas, r²SCAN+rVV10 with zero-point terms was off by 0.18 eV on average (8%), and missed our mark on the changes between like reactions (0.28 eV off, or about 100% of their mean size). On those molecules ωB97M-V (7%) and CCSD(T) (5%) met our marks. The highest step of one atom's removal didn't predict the measured activation energies of eight whole etches of Si and SiO₂, and missed our mark. Three of those, all by halogens or their atoms, had a stage for which no path to a stable product was found, and the other five were off by 0.8 eV on average (about 80%). These checks, and any counts of repeated searches, are from calculations in our DFT code, another code. The quickest 26 of 28 steps that were searched afresh in both codes had the same sort of outcome, though in one a search found only a part of the path. Their r²SCAN+rVV10 barriers and other energies differed by a mean 0.018 eV (under 2%), and by at most 0.05 eV but for two reaction energies (0.13 and 0.28 eV), whose searches probably found different products. The other 2 weren't compared. RPBE has no dispersion term, so can put a state that dispersion binds, as it does a large adsorbed molecule, far too high. The methods' agreement is therefore also counted without it. A value “on a cluster” is a hybrid's on the slab, corrected to the named method on a cluster that is cut from it, and so isn't independent of that hybrid's."], "members": [{"member": "1 CH₂, bond to *O (a back bond)", "note": "Its own record lists a doubt. In its adsorbed complex a proton is shared or has passed to a base.", "r²SCAN+rVV10": -0.51, "CCSD(T) on a cluster": -0.24, "HSE06-D3(BJ)": -0.31, "rev-vdW-DF2": -0.36, "RPBE": 0.44, "ωB97M-V on a cluster": -0.35}, {"member": "1 NH, bond to *O (a back bond)", "note": "Its own record lists a doubt. Its saddle is very loose, or another motion's. In its adsorbed complex a proton is shared or has passed to a base.", "r²SCAN+rVV10": -0.43, "CCSD(T) on a cluster": -0.18, "HSE06-D3(BJ)": -0.24, "rev-vdW-DF2": -0.26, "RPBE": 0.43, "ωB97M-V on a cluster": -0.26}, {"member": "1 S, bond to *S (a back bond)", "note": "In its adsorbed complex a proton is shared or has passed to a base.", "r²SCAN+rVV10": -0.66, "CCSD(T) on a cluster": -0.33, "HSE06-D3(BJ)": -0.45, "rev-vdW-DF2": -0.43, "RPBE": 0.44, "ωB97M-V on a cluster": -0.42}, {"member": "2 CH₂, bond to *O (a back bond)", "r²SCAN+rVV10": 0.08, "CCSD(T) on a cluster": 0.29, "HSE06-D3(BJ)": 0.18, "rev-vdW-DF2": 0.18, "RPBE": 1.05, "ωB97M-V on a cluster": 0.17}, {"member": "2 NH, bond to *O (a back bond)", "note": "Only a part of the step has a saddle. In its adsorbed complex a proton is shared or has passed to a base."}], "agreement": {"margin": 0.03, "all methods but CCSD(T) on a cluster and RPBE and ωB97M-V on a cluster": {"on_each_member's_sign": {"agree": 4, "disagree": 0}, "on_each_pair's_order": {"agree": 6, "disagree": 0}}, "all methods": {"on_each_member's_sign": {"agree": 1, "disagree": 3}, "on_each_pair's_order": {"agree": 3, "disagree": 0, "too_close_to_tell": 3}}, "HSE06-D3(BJ) against r²SCAN+rVV10": {"on_each_member's_sign": {"agree": 4, "disagree": 0}, "on_each_pair's_order": {"agree": 6, "disagree": 0}, "mean_difference": 0.175, "mean_absolute_difference_as_percent_of_the_mean_size": 41.7, "mean_absolute_difference_in_changes_between_members_as_percent_of_their_mean_size": 14.8}, "rev-vdW-DF2 against r²SCAN+rVV10": {"on_each_member's_sign": {"agree": 4, "disagree": 0}, "on_each_pair's_order": {"agree": 6, "disagree": 0}, "mean_difference": 0.163, "mean_absolute_difference_as_percent_of_the_mean_size": 38.7, "mean_absolute_difference_in_changes_between_members_as_percent_of_their_mean_size": 17.8}, "CCSD(T) on a cluster against r²SCAN+rVV10": {"on_each_member's_sign": {"agree": 4, "disagree": 0}, "on_each_pair's_order": {"agree": 6, "disagree": 0}, "mean_difference": 0.265, "mean_absolute_difference_as_percent_of_the_mean_size": 63.1, "mean_absolute_difference_in_changes_between_members_as_percent_of_their_mean_size": 16.5}, "RPBE against r²SCAN+rVV10": {"on_each_member's_sign": {"agree": 1, "disagree": 3}, "on_each_pair's_order": {"agree": 3, "disagree": 0, "too_close_to_tell": 3}, "mean_difference": 0.97, "mean_absolute_difference_as_percent_of_the_mean_size": 231.0, "mean_absolute_difference_in_changes_between_members_as_percent_of_their_mean_size": 32.2}, "ωB97M-V on a cluster against r²SCAN+rVV10": {"on_each_member's_sign": {"agree": 4, "disagree": 0}, "on_each_pair's_order": {"agree": 6, "disagree": 0}, "mean_difference": 0.165, "mean_absolute_difference_as_percent_of_the_mean_size": 39.3, "mean_absolute_difference_in_changes_between_members_as_percent_of_their_mean_size": 20.0}}}, {"quantity": "the adsorption energy, in eV", "methods_and_checks": ["Plane-wave PAW DFT on slabs in VASP 6.6.1, with no zero-point terms. A learned potential proposed the structures, r²SCAN+rVV10 converged them, and any other method is a single point on those. Where 17 saddles from the same search were set against experiments, mostly for small molecules on silicon and metals, r²SCAN+rVV10's energy from the gas was off by 0.38 eV on average (70% of their mean size), and too low in 16. Against seven measured activation energies of eliminations from silanes, halodisilanes and germanes in the gas, r²SCAN+rVV10 with zero-point terms was off by 0.18 eV on average (8%), and missed our mark on the changes between like reactions (0.28 eV off, or about 100% of their mean size). On those molecules ωB97M-V (7%) and CCSD(T) (5%) met our marks. The highest step of one atom's removal didn't predict the measured activation energies of eight whole etches of Si and SiO₂, and missed our mark. Three of those, all by halogens or their atoms, had a stage for which no path to a stable product was found, and the other five were off by 0.8 eV on average (about 80%). These checks, and any counts of repeated searches, are from calculations in our DFT code, another code. The quickest 26 of 28 steps that were searched afresh in both codes had the same sort of outcome, though in one a search found only a part of the path. Their r²SCAN+rVV10 barriers and other energies differed by a mean 0.018 eV (under 2%), and by at most 0.05 eV but for two reaction energies (0.13 and 0.28 eV), whose searches probably found different products. The other 2 weren't compared. RPBE has no dispersion term, so can put a state that dispersion binds, as it does a large adsorbed molecule, far too high. The methods' agreement is therefore also counted without it. A value “on a cluster” is a hybrid's on the slab, corrected to the named method on a cluster that is cut from it, and so isn't independent of that hybrid's."], "members": [{"member": "1 CH₂, bond to *O (a back bond)", "note": "Its own record lists a doubt. In its adsorbed complex a proton is shared or has passed to a base.", "r²SCAN+rVV10": -1.88, "CCSD(T) on a cluster": -1.64, "HSE06-D3(BJ)": -1.76, "rev-vdW-DF2": -1.79, "RPBE": -1.03, "ωB97M-V on a cluster": -1.76}, {"member": "1 NH, bond to *O (a back bond)", "note": "Its own record lists a doubt. In its adsorbed complex a proton is shared or has passed to a base.", "r²SCAN+rVV10": -1.62, "CCSD(T) on a cluster": -1.29, "HSE06-D3(BJ)": -1.47, "rev-vdW-DF2": -1.54, "RPBE": -0.77, "ωB97M-V on a cluster": -1.39}, {"member": "1 S, bond to *S (a back bond)", "note": "In its adsorbed complex a proton is shared or has passed to a base.", "r²SCAN+rVV10": -1.78, "CCSD(T) on a cluster": -1.45, "HSE06-D3(BJ)": -1.62, "rev-vdW-DF2": -1.67, "RPBE": -0.92, "ωB97M-V on a cluster": -1.56}, {"member": "2 CH₂, bond to *O (a back bond)", "r²SCAN+rVV10": -1.55, "CCSD(T) on a cluster": -1.32, "HSE06-D3(BJ)": -1.49, "rev-vdW-DF2": -1.48, "RPBE": -1.01, "ωB97M-V on a cluster": -1.4}, {"member": "2 NH, bond to *O (a back bond)", "note": "Its own record lists a doubt. Its path starts with one bond already parted, for which no saddle was located. In its adsorbed complex a proton is shared or has passed to a base.", "r²SCAN+rVV10": -1.81, "CCSD(T) on a cluster": -1.56, "HSE06-D3(BJ)": -1.69, "rev-vdW-DF2": -1.71, "RPBE": -0.94, "ωB97M-V on a cluster": -1.67}], "agreement": {"margin": 0.03, "all methods but CCSD(T) on a cluster and RPBE and ωB97M-V on a cluster": {"on_each_member's_sign": {"agree": 5, "disagree": 0}, "on_each_pair's_order": {"agree": 8, "disagree": 0, "too_close_to_tell": 2}}, "all methods": {"on_each_member's_sign": {"agree": 5, "disagree": 0}, "on_each_pair's_order": {"agree": 5, "disagree": 3, "too_close_to_tell": 2}}, "HSE06-D3(BJ) against r²SCAN+rVV10": {"on_each_member's_sign": {"agree": 5, "disagree": 0}, "on_each_pair's_order": {"agree": 8, "disagree": 0, "too_close_to_tell": 2}, "mean_difference": 0.122, "mean_absolute_difference_as_percent_of_the_mean_size": 7.1, "mean_absolute_difference_in_changes_between_members_as_percent_of_their_mean_size": 27.1}, "rev-vdW-DF2 against r²SCAN+rVV10": {"on_each_member's_sign": {"agree": 5, "disagree": 0}, "on_each_pair's_order": {"agree": 9, "disagree": 0, "too_close_to_tell": 1}, "mean_difference": 0.09, "mean_absolute_difference_as_percent_of_the_mean_size": 5.2, "mean_absolute_difference_in_changes_between_members_as_percent_of_their_mean_size": 11.8}, "CCSD(T) on a cluster against r²SCAN+rVV10": {"on_each_member's_sign": {"agree": 5, "disagree": 0}, "on_each_pair's_order": {"agree": 8, "disagree": 0, "too_close_to_tell": 2}, "mean_difference": 0.276, "mean_absolute_difference_as_percent_of_the_mean_size": 16.0, "mean_absolute_difference_in_changes_between_members_as_percent_of_their_mean_size": 34.1}, "RPBE against r²SCAN+rVV10": {"on_each_member's_sign": {"agree": 5, "disagree": 0}, "on_each_pair's_order": {"agree": 5, "disagree": 3, "too_close_to_tell": 2}, "mean_difference": 0.794, "mean_absolute_difference_as_percent_of_the_mean_size": 45.9, "mean_absolute_difference_in_changes_between_members_as_percent_of_their_mean_size": 78.8}, "ωB97M-V on a cluster against r²SCAN+rVV10": {"on_each_member's_sign": {"agree": 5, "disagree": 0}, "on_each_pair's_order": {"agree": 8, "disagree": 0, "too_close_to_tell": 2}, "mean_difference": 0.172, "mean_absolute_difference_as_percent_of_the_mean_size": 10.0, "mean_absolute_difference_in_changes_between_members_as_percent_of_their_mean_size": 35.3}}}, {"quantity": "the reaction energy, in eV", "methods_and_checks": ["Plane-wave PAW DFT on slabs in VASP 6.6.1, with no zero-point terms. A learned potential proposed the structures, r²SCAN+rVV10 converged them, and any other method is a single point on those. Where 17 saddles from the same search were set against experiments, mostly for small molecules on silicon and metals, r²SCAN+rVV10's energy from the gas was off by 0.38 eV on average (70% of their mean size), and too low in 16. Against seven measured activation energies of eliminations from silanes, halodisilanes and germanes in the gas, r²SCAN+rVV10 with zero-point terms was off by 0.18 eV on average (8%), and missed our mark on the changes between like reactions (0.28 eV off, or about 100% of their mean size). On those molecules ωB97M-V (7%) and CCSD(T) (5%) met our marks. The highest step of one atom's removal didn't predict the measured activation energies of eight whole etches of Si and SiO₂, and missed our mark. Three of those, all by halogens or their atoms, had a stage for which no path to a stable product was found, and the other five were off by 0.8 eV on average (about 80%). These checks, and any counts of repeated searches, are from calculations in our DFT code, another code. The quickest 26 of 28 steps that were searched afresh in both codes had the same sort of outcome, though in one a search found only a part of the path. Their r²SCAN+rVV10 barriers and other energies differed by a mean 0.018 eV (under 2%), and by at most 0.05 eV but for two reaction energies (0.13 and 0.28 eV), whose searches probably found different products. The other 2 weren't compared. RPBE has no dispersion term, so can put a state that dispersion binds, as it does a large adsorbed molecule, far too high. The methods' agreement is therefore also counted without it. A value “on a cluster” is a hybrid's on the slab, corrected to the named method on a cluster that is cut from it, and so isn't independent of that hybrid's."], "members": [{"member": "1 CH₂, bond to *O (a back bond)", "note": "Its own record lists a doubt. In its adsorbed complex a proton is shared or has passed to a base. It's to the lowest product found, which is at another bond or site than the path. The path's own is +0.13 eV in r²SCAN+rVV10.", "r²SCAN+rVV10": -0.43, "HSE06-D3(BJ)": -0.29, "rev-vdW-DF2": -0.33, "RPBE": -0.04}, {"member": "1 NH, bond to *O (a back bond)", "note": "Its own record lists a doubt. In its adsorbed complex a proton is shared or has passed to a base. It's to the lowest product found, which is at another bond or site than the path. The path's own is +0.13 eV in r²SCAN+rVV10.", "r²SCAN+rVV10": -0.42, "HSE06-D3(BJ)": -0.28, "rev-vdW-DF2": -0.33, "RPBE": -0.05}, {"member": "1 S, bond to *S (a back bond)", "note": "In its adsorbed complex a proton is shared or has passed to a base. It's to the lowest product found. The path's own is -0.17 eV in r²SCAN+rVV10.", "r²SCAN+rVV10": -0.22, "HSE06-D3(BJ)": -0.05, "rev-vdW-DF2": 0.02, "RPBE": 0.56}, {"member": "2 CH₂, bond to *O (a back bond)", "note": "It's to the lowest product found. The path's own is -0.01 eV in r²SCAN+rVV10.", "r²SCAN+rVV10": -0.18, "HSE06-D3(BJ)": -0.04, "rev-vdW-DF2": -0.12, "RPBE": 0.22}, {"member": "2 NH, bond to *O (a back bond)", "note": "Its own record lists a doubt. In its adsorbed complex a proton is shared or has passed to a base. It's to the lowest product found. The path's own is -0.01 eV in r²SCAN+rVV10.", "r²SCAN+rVV10": -0.24, "HSE06-D3(BJ)": -0.1, "rev-vdW-DF2": -0.17, "RPBE": 0.09}], "agreement": {"margin": 0.03, "all methods but RPBE": {"on_each_member's_sign": {"agree": 4, "disagree": 0, "too_close_to_tell": 1}, "on_each_pair's_order": {"agree": 7, "disagree": 1, "too_close_to_tell": 2}}, "all methods": {"on_each_member's_sign": {"agree": 2, "disagree": 3}, "on_each_pair's_order": {"agree": 7, "disagree": 1, "too_close_to_tell": 2}}, "HSE06-D3(BJ) against r²SCAN+rVV10": {"on_each_member's_sign": {"agree": 5, "disagree": 0}, "on_each_pair's_order": {"agree": 7, "disagree": 0, "too_close_to_tell": 3}, "mean_difference": 0.146, "mean_absolute_difference_as_percent_of_the_mean_size": 49.0, "mean_absolute_difference_in_changes_between_members_as_percent_of_their_mean_size": 8.6}, "rev-vdW-DF2 against r²SCAN+rVV10": {"on_each_member's_sign": {"agree": 4, "disagree": 0, "too_close_to_tell": 1}, "on_each_pair's_order": {"agree": 7, "disagree": 1, "too_close_to_tell": 2}, "mean_difference": 0.112, "mean_absolute_difference_as_percent_of_the_mean_size": 37.6, "mean_absolute_difference_in_changes_between_members_as_percent_of_their_mean_size": 55.7}, "RPBE against r²SCAN+rVV10": {"on_each_member's_sign": {"agree": 2, "disagree": 3}, "on_each_pair's_order": {"agree": 7, "disagree": 1, "too_close_to_tell": 2}, "mean_difference": 0.454, "mean_absolute_difference_as_percent_of_the_mean_size": 152.3, "mean_absolute_difference_in_changes_between_members_as_percent_of_their_mean_size": 132.9}}}]}